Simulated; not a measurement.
{"formula": "Tl3TaSe3S", "space_group": "R3m", "property": "orbital make-up of the electronic states", "method": {"name": "r²SCAN+rVV10, with Löwdin's projections of the states", "program": "our DFT code", "known_error": "In our tests on 61 crystals, our DFT code and VASP agreed within 0.05 eV on a centre and 1 point on a share nine times in ten, but another choice of orbitals often changes a share by 10 to 60% of itself, and typically moves a centre by 0.1 eV, or by 0.3 for an early metal's d and 0.7 for a metal's p."}, "notes": ["Our DFT code projects the states on free atoms' orbitals, made orthogonal by Löwdin's method, and our own script averages over energy, so counts and shares are approximate.", "A shell's centre is the mean energy of the middle 80% of its filled states, over all its element's atoms, and its marks are the means around their 10% and 90% points. Its count includes its share of the bonds, so a formally empty shell has one too.", "Energies are from the valence-band top, and states are counted down to −17 eV. A shell may have gaps between its marks, so its centre is a mean and needn't be a level. Weight in a distant band can pull a mark far out, and the centre too.", "The shares of the highest filled and the lowest empty state are means over any states that are degenerate with them. Those within 0.3 eV can differ, since a flatter band nearby can outweigh that state.", "The rest of the states lies in shells that aren't named, such as most elements' outer s, or in no orbital, as between the atoms. Most metals' empty p shells aren't projected on, so their neighbours' counts and shares take in part of that weight.", "These states are calculated without spin–orbit coupling, which would split Se 4p, Ta 5d and Tl 6p.", "The remaining notes are on the crystal's structure and ground state.", "The gap in r²SCAN+rVV10 is typically 20 to 30% too narrow, by our tests.", "With spin–orbit coupling a gap in r²SCAN+rVV10 is usually too narrow, so it needn't be nearer the real one than the gap without."], "values": {"filled_shells": {"Tl 6s": {"electrons_per_atom": 1.9, "centre_eV": -4.01, "lower_mark_eV": -5.5, "upper_mark_eV": -0.6}, "Tl 6p": {"electrons_per_atom": 1.0, "centre_eV": null, "lower_mark_eV": null, "upper_mark_eV": -1.0}, "Ta 5d": {"electrons_per_atom": 3.6, "centre_eV": null, "lower_mark_eV": null, "upper_mark_eV": -0.7}, "Se 4p": {"electrons_per_atom": 4.5, "centre_eV": -1.7, "lower_mark_eV": -3.8, "upper_mark_eV": -0.5}, "S 3p": {"electrons_per_atom": 4.5, "centre_eV": -2.07, "lower_mark_eV": -4.0, "upper_mark_eV": -0.7}}, "shares_within_0.3_eV_of_the_valence_band_top_percent": {"Se 4p": 67, "Tl 6s": 17, "Ta 5d": 8, "S 3p": 3, "Tl 6p": 2, "the rest": 2}, "shares_within_0.3_eV_of_the_conduction_band_bottom_percent": {"Tl 6p": 47, "Ta 5d": 30, "Se 4p": 12, "S 3p": 3, "Tl 6s": 1, "the rest": 8}, "shares_of_the_highest_filled_state_percent": {"Se 4p": 72, "Tl 6s": 18, "Ta 5d": 3, "S 3p": 3, "Tl 6p": 1, "the rest": 3}, "shares_of_the_lowest_empty_state_percent": {"Tl 6p": 51, "Ta 5d": 24, "Se 4p": 16, "the rest": 9}}, "structure": {"cell": {"a": 11.182, "c": 6.631}, "sites": [["Tl", "9b", 0.1596, 0.8404, 0], ["Ta", "3a", 0, 0, 0.6434], ["Se", "9b", 0.1178, 0.8822, 0.5282], ["S", "3a", 0, 0, 0.9839]], "relaxed_in": "r²SCAN+rVV10", "starting_structure": "a calculated one from the Open Quantum Materials Database"}, "ground_state": {"method": "r²SCAN+rVV10", "program": "our DFT code", "energy_above_hull_meV_per_atom": 0, "magnetic_order": "none"}, "notes_on_the_results": {"notes": ["Part of Tl 6p lies far down, among the s bands, which pull its lower mark down to −12.1 eV, and can pull its centre too, which comes out at −3.84 eV, so neither is given as a value.", "Part of Ta 5d lies far down, among the s bands, which pull its lower mark down to −8.4 eV, and can pull its centre too, which comes out at −2.36 eV, so neither is given as a value."]}, "run_times": {"this_property": ["Our DFT code, r²SCAN+rVV10 single point with density of states (8 atoms, 5×5×5 k-mesh, 10×10×10 k-mesh for the density of states): 25 s on 16 vCPUs (AMD EPYC)."]}}